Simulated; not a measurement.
{"formula": "Ta", "space_group": "P-42_1m", "property": "lattice thermal conductivity", "of": {"temperature_K": 300}, "method": {"name": "the phonons' Boltzmann equation with three-phonon, four-phonon and isotope scattering but none by electrons, and wave-like tunnelling between branches, on forces from r²SCAN", "program": "The DFT code, phono3py 4.13 and FourPhonon 1.3, with our own scripts for the force constants", "known_error": "In our test on six metals, against the lattice's part in published calculations that have the electrons' scattering, three came within 15% and three were about 2 to 4 times too high, and four carbides and nitrides that we checked for their high values were 4 to 9 times too high."}, "notes": ["The conductivity is a mean over directions, for the perfect lattice as it is at 0 K, whether or not that survives to this temperature.", "The force constants were fitted to the forces in 48 randomly displaced supercells.", "In r²SCAN the crystal has no gap, or one of under 0.1 eV. Heat that electrons carry, which is most of a good metal's, is left out, and so is their scattering of phonons. In our test, InAs, InSb and black phosphorus, whose calculated gaps are under 0.1 eV, came within 13% of their measured conductivities. Cu, TiC and θ-TaN came within 15% of the lattice's part in published calculations that have that scattering, but W was 4 times as high. Al was about 2 to 3.5 times as high as published even without it. TiN, HfN, TaC and NbC, which were checked for their high values, were 4 to 9 times as high as published lattice parts.", "The strongest bonds set the cubic forces' share, which says little of a loosely held atom.", "The carriers' medians are weighted by the heat that each mode carries, and that of the free path needn't be the product of the other two. These medians follow whichever modes still carry the heat, so more scattering can raise them.", "Branches are counted from the lowest at each wavevector.", "The phonons' mesh has 175 wavevectors, and a listed mode's share of the heat is that of all its equivalent wavevectors together. The modes nearest Γ also stand for the longer waves that the mesh misses, so their shares, and those of the lowest frequencies, depend on the mesh.", "Tunnelling between branches is in the conductivity, and is left out of the shares of the heat and of the medians. Tunnelling isn't calculated again for any figure in grains, with one isotope or without four-phonon scattering.", "The grains' walls are taken to scatter every phonon.", "The heat capacity and the diffusivity too are the vibrations' alone.", "The supercells' electrons are smeared by 0.2 eV, which weakens any anomaly that comes from the Fermi surface.", "Wavevectors q are in the reciprocal axes of the conventional cell.", "The values leave out spin–orbit coupling."], "caution": "Some of these results are doubtful; see the notes after them.", "values": {"conductivity_W_per_m_K": 8.2, "conductivity_by_axis_W_per_m_K": {"a": 6.4, "b": 6.4, "c": 12}, "isotopically_pure_conductivity_W_per_m_K": 8.2, "conductivity_in_100_nm_grains_W_per_m_K": 5.3, "lattice_thermal_diffusivity_mm2_per_s": 3.8, "isochoric_heat_capacity_MJ_per_m3_K": 2.17, "heat_carriers": {"median_free_path_nm": 39, "median_speed_km_per_s": 1.9, "median_lifetime_ps": 19, "percent_of_heat_capacity_that_carries_half_the_heat": 2.1}, "frequency_below_which_heat_is_carried_cm-1": {"50%": 56, "90%": 133}, "percent_of_heat_by_frequency_cm-1": {"0 to 20": 5, "20 to 40": 26, "40 to 60": 21, "60 to 80": 17, "80 to 100": 12, "100 to 120": 5, "120 to 140": 5, "140 to 160": 3, "160 to 180": 1, "over 180": 4}, "percent_of_heat_by_branch": {"1": 11, "2": 15, "3": 15, "4": 10, "5": 2, "6": 2, "7 to 90": 45}, "modes_that_carry_the_most_heat": [{"branch": 3, "at": "q = (1/5, 0, 0)", "equivalent_wavevectors": 4, "frequency_cm-1": 28, "speed_km_per_s": 4.2, "lifetime_ps": 88, "percent_of_heat": 5.3}, {"branch": 4, "at": "q = (1/5, 1/5, 1/7)", "equivalent_wavevectors": 8, "frequency_cm-1": 52, "speed_km_per_s": 3.7, "lifetime_ps": 42, "percent_of_heat": 3.7}, {"branch": 4, "at": "q = (1/5, 1/5, 0)", "equivalent_wavevectors": 4, "frequency_cm-1": 40, "speed_km_per_s": 4.1, "lifetime_ps": 56, "percent_of_heat": 3.0}, {"branch": 3, "at": "q = (1/5, 0, 1/7)", "equivalent_wavevectors": 8, "frequency_cm-1": 46, "speed_km_per_s": 3.7, "lifetime_ps": 28, "percent_of_heat": 2.9}, {"branch": 3, "at": "q = (0, 0, 1/7)", "equivalent_wavevectors": 2, "frequency_cm-1": 39, "speed_km_per_s": 4.3, "lifetime_ps": 60, "percent_of_heat": 2.7}, {"branch": 2, "at": "q = (1/5, 0, 1/7)", "equivalent_wavevectors": 8, "frequency_cm-1": 24, "speed_km_per_s": 2.3, "lifetime_ps": 56, "percent_of_heat": 2.3}, {"branch": 2, "at": "q = (1/5, 0, 0)", "equivalent_wavevectors": 4, "frequency_cm-1": 14, "speed_km_per_s": 2.1, "lifetime_ps": 150, "percent_of_heat": 2.2}, {"branch": 2, "at": "q = (2/5, 1/5, 1/7)", "equivalent_wavevectors": 16, "frequency_cm-1": 37, "speed_km_per_s": 2.3, "lifetime_ps": 29, "percent_of_heat": 1.6}], "heat_capacity_weighted_anharmonic_linewidth_percent_of_frequency": 0.37, "cubic_forces_at_classical_thermal_displacements_percent_of_harmonic": 10, "four_phonon_percent_of_heat_carrying_phonons_scattering": 3, "tunnelling_percent_of_conductivity": 3}, "measured": ["Measured on Ta (Im-3m): thermal conductivity 56 W/(m K) (293 K).", "Measured on Ta (bcc, Im-3m): thermal conductivity 54.4 W/(m K) (273 to 373 K).", "Measured on Ta (Im-3m): thermal conductivity 54 W/(m K) (298 K).", "Measured on Ta (bcc, Im-3m): thermal conductivity 54.4 W/(m K) (293 K).", "Measured on Ta (bcc, Im-3m): thermal conductivity 57.5 W/(m K) (300 K).", "Measured on Ta (bcc, Im-3m): thermal conductivity 0.575 W/(cm K) (298 K).", "Measured on Ta (Im-3m): thermal conductivity 57 W/(m K) (273 K).", "Measured on Ta (bcc, Im-3m): thermal conductivity 0.54 W/(cm K) (293 K)."], "structure": {"cell": {"a": 10.212, "c": 5.303}, "sites": [["Ta", "2c", 0, 0.5, 0.2526], ["Ta", "4e", 0.1051, 0.6051, 0.7532], ["Ta", "4e", 0.3187, 0.8187, 0.0003], ["Ta", "4e", 0.3188, 0.8188, 0.4987], ["Ta", "8f", 0.0345, 0.8717, 0.7524], ["Ta", "8f", 0.0674, 0.7607, 0.2523]], "relaxed_in": "r²SCAN", "starting_structure": "a measured one from the Crystallography Open Database"}, "ground_state": {"method": "r²SCAN", "program": "dft", "energy_above_hull_meV_per_atom": 0, "magnetic_order": "none"}, "notes_on_the_results": {"notes": ["Its phonons live so long that scattering by electrons, which is left out, may well dominate. So the conductivity may be several times too high, and fall too fast with temperature.", "The conductivity would be 4% higher without four-phonon scattering, and 1% lower in the relaxation-time approximation.", "Our own correction for the longest sound waves, which phono3py's mesh samples poorly, gives 11% of the conductivity.", "A separate calculation of its harmonic spectrum, by frozen waves, found no imaginary mode at its own wavevectors.", "The remaining notes are on the crystal's structure and ground state.", "The crystal's structure is within 0.1 Å of space group P4_2/mnm."]}, "run_times": {"this_property": ["Drawing of randomly displaced supercells: 2 s on 4 vCPUs (AMD EPYC).", "r²SCAN single point, 52 runs: from 96 s (150 atoms, 2×2×2 k-mesh) to 5.8 min (150 atoms, 18 k-points) on 16 vCPUs (AMD EPYC), summing to 2.8 h.", "phono3py and FourPhonon, phonon Boltzmann transport with three-phonon scattering and randomly sampled four-phonon processes, after a fit of force constants to given forces (30 atoms, 175 three-phonon q-points): 4.8 min on 16 vCPUs (AMD EPYC).", "Together these used 46 vCPU-hours."]}}